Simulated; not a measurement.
{"material": "amorphous SiO₂/largely crystalline HfO₂ with an oxide layer of 75% Al and 25% Ca", "family": "dipole layers between amorphous silica and largely crystalline hafnia", "design": {"dopant": "Ca", "codopant": "Al", "share": 75}, "added_cations_1e14_per_cm2": {"Al": 5.44, "Ca": 1.81}, "method": "Learned potentials made this structure. NEP89 quenched the two films, and PET-MAD relaxed them, and then, with every mass set to 25 u, melted the middle of the stack at 5000 K, held it at 3200 K for 4.5 ps, cooled it to 1400 K in 9 ps and then to 100 K, and relaxed it. r²SCAN at 500 eV (PAW, Γ point, dipole correction) then relaxed it for up to 12 steps, towards 0.12 eV/Å. Atoms tagged 0 stayed where the potentials put them, and those tagged 2 moved as one body. The undoped stacks' and crystalline oxides' values were calculated beforehand in the DFT code, with the same PAW files. A threshold shift is the vacuum step of a blank, which is the same stack with a layer of HfO₂, less this stack's.", "check_against_measurements": "This method missed its check: for six elements, differences between mean shifts were 0.32 V off, where 0.25 was allowed and predicting no change gives 0.44. That supports a large change's direction, and not its size. The other quantities are unchecked. Measured with Al alone, in other stacks: +40 mV for each 10¹⁴/cm² (Suarez-Segovia et al., IEEE Electron Device Letters), and +0.12 V for 0.56 nm of its oxide (Zheng et al., IEEE Transactions on Electron Devices, 2022). No measured shift was compared for Ca.", "limits": "There is no silicon channel, gate metal or fixed charge, and the layer was put at the interface by hand. The potentials have no explicit long-range electrostatics. PET-MAD's energies favour large dipoles more than r²SCAN's do, so it probably exaggerates differences between layers. The slab's free faces can set its gap. The melt's height is fixed by an assumed volume for each oxide, which the added thickness mostly repeats.", "note": "This is one small glass. Its step scatters from glass to glass by 0.6 to 1.2 V, depending on the layer, so only the mean of many is a prediction. A state's shares are as the DFT code divides it among the atoms, and another division would give other shares.", "zero_of_the_shifts": "The blank only adds HfO₂ to HfO₂, which should shift nothing, yet its vacuum step lies 0.26 ± 0.05 V from that of the stack with no layer, for an unknown cause. So the zero of these shifts is unsure by about that much, and those from the blank were mostly more negative than the measured ones. This layer's mean shift is negative from the blank and positive from the stack with no layer, so the calculation doesn't show which way it moves a threshold.", "threshold_shift_of_all_cells_V": {"mean": -0.211, "standard_error": 0.076, "cells": 126, "mean_from_the_stack_with_no_layer": 0.06}, "r2SCAN": {"vacuum_step_hafnia_less_silica_eV": -0.633, "slab_gap_eV": 4.416, "highest_filled_state_shares": {"O": 0.95, "Si": 0.02, "Hf": 0.01, "Al": 0.02, "Ca": 0.01}, "lowest_empty_state_shares": {"O": 0.59, "Si": 0.12, "Hf": 0.15, "Al": 0.03, "Ca": 0.11}, "threshold_shift_V": -0.955, "largest_force_left_eV_per_angstrom": 0.094, "dopants": {"Al": {"effective_coordination_number": 4.54, "oxygen_bond_angstrom": 1.827, "share_of_its_oxygens_on_Si": 0.06, "share_of_its_oxygens_on_Hf": 0.62}, "Ca": {"effective_coordination_number": 3.28, "oxygen_bond_angstrom": 2.248, "share_of_its_oxygens_on_Si": 0.25, "share_of_its_oxygens_on_Hf": 0.5}}, "Si_O_Si_bridges": 47, "oxygens_on_one_Si": 2, "O_O_bonds": 0}, "structure_from_the_learned_potentials": {"cell_angstrom": [10.5, 10.5, 29.0], "elements": "O Si O O Si O O O O O O O Si Si O O Si Si O O Si O O O O O O Si Si O Si Si O Si Si Si O Si O O O Si Si O O O O O Si Si O O Si Si O O O O O O Si O O O O Si O O O O Si O O O O Hf O O Hf O O O O O O O Hf O O O O O O Hf O O O O Hf O O O Hf Hf O O Hf Hf O O O O O O O O Hf O Hf O Hf Hf O Hf O Hf O Hf O Hf Hf O Hf O O Hf O Hf Hf O O Hf O Hf O Al O O O Al O O O O Al O Ca Al Al Ca O Al O", "tags": "1110101000100111000001001001111110110001010111110001001000010100101100101222221122111122212121221122121111222111111212221222212121112121222112111111111111111111111", "positions_angstrom": [[4.29, 4.856, 10.556], [1.8, 7.983, 12.12], [10.358, 2.001, 11.162], [10.174, 3.996, 5.468], [4.794, 1.827, 11.482], [6.128, 1.006, 5.945], [5.88, 1.186, 10.545], [4.032, 7.667, 8.569], [0.287, 7.834, 7.783], [8.171, 8.088, 8.133], [4.477, 0.575, 12.531], [9.475, 1.37, 5.859], [5.433, 10.312, 6.84], [3.333, 3.809, 9.728], [9.78, 8.444, 10.112], [8.93, 10.32, 11.715], [9.619, 8.668, 8.533], [2.504, 10.096, 7.101], [2.319, 4.42, 5.846], [2.261, 8.677, 6.299], [0.765, 8.012, 6.239], [6.818, 7.113, 10.167], [1.303, 0.606, 6.728], [10.314, 9.224, 5.628], [8.233, 7.784, 12.227], [5.412, 8.695, 6.522], [7.575, 3.194, 5.769], [2.07, 5.036, 13.283], [4.408, 9.46, 12.112], [3.722, 2.351, 10.386], [6.709, 7.321, 11.769], [8.787, 1.407, 11.286], [9.947, 4.324, 10.172], [4.936, 7.294, 7.265], [4.91, 4.747, 12.061], [0.534, 3.466, 11.019], [6.409, 2.52, 8.072], [6.594, 1.3, 9.133], [6.242, 6.45, 7.712], [1.768, 3.736, 10.001], [8.523, 5.543, 8.691], [9.412, 8.813, 11.644], [10.264, 0.127, 6.512], [8.128, 1.388, 9.745], [1.115, 3.989, 12.465], [3.028, 8.874, 12.825], [7.751, 6.642, 15.595], [5.693, 8.482, 12.361], [9.132, 2.937, 6.176], [0.816, 5.0, 6.1], [6.099, 10.469, 8.322], [2.148, 7.919, 10.526], [6.217, 2.586, 6.446], [9.75, 4.507, 8.565], [1.748, 6.506, 12.694], [9.269, 3.171, 7.78], [0.504, 5.069, 7.698], [4.152, 6.164, 6.388], [0.719, 6.55, 5.535], [4.24, 9.428, 10.519], [3.755, 4.588, 6.619], [3.694, 4.927, 13.088], [2.544, 9.824, 8.693], [3.454, 4.271, 8.182], [0.342, 8.651, 12.446], [7.463, 6.754, 8.704], [5.321, 3.145, 12.332], [7.993, 2.128, 12.448], [3.888, 0.28, 6.699], [4.923, 3.544, 6.12], [3.221, 8.651, 9.552], [9.679, 10.195, 7.975], [1.295, 0.681, 19.757], [2.704, 2.445, 21.512], [10.478, 2.436, 21.707], [4.108, 7.686, 22.003], [2.736, 0.688, 23.464], [7.988, 0.688, 23.464], [10.274, 4.113, 18.106], [3.764, 9.457, 17.675], [10.472, 5.933, 21.712], [7.982, 4.187, 23.478], [1.294, 4.169, 19.553], [9.045, 4.121, 19.85], [3.793, 2.317, 17.828], [1.024, 5.918, 17.726], [9.355, 4.183, 22.003], [2.732, 4.185, 23.473], [0.297, 0.682, 23.522], [10.071, 4.572, 16.121], [2.695, 5.931, 21.515], [3.66, 5.926, 17.847], [7.945, 5.931, 21.517], [7.609, 5.869, 19.441], [7.954, 2.447, 21.517], [10.478, 9.431, 21.704], [6.292, 5.803, 17.77], [3.864, 7.727, 19.764], [1.446, 2.436, 23.095], [7.984, 7.684, 23.468], [1.351, 7.684, 19.577], [5.543, 7.691, 23.532], [5.074, 7.641, 18.031], [10.315, 0.752, 18.34], [1.006, 2.338, 17.835], [9.015, 2.387, 17.925], [4.108, 4.187, 22.002], [6.696, 2.439, 23.1], [5.224, 9.436, 21.711], [6.282, 2.549, 17.843], [6.492, 4.185, 19.678], [9.105, 7.912, 19.817], [10.363, 7.76, 16.184], [3.803, 4.163, 19.803], [5.005, 7.075, 15.956], [0.293, 7.684, 23.527], [5.013, 4.08, 18.114], [5.548, 0.687, 23.525], [9.36, 7.682, 22.0], [5.541, 4.187, 23.531], [7.646, 9.402, 19.405], [4.114, 0.689, 21.999], [2.732, 7.684, 23.47], [6.692, 5.936, 23.103], [5.229, 2.44, 21.71], [7.641, 2.466, 19.402], [5.221, 5.939, 21.716], [2.512, 9.486, 19.384], [2.702, 9.434, 21.514], [2.376, 5.9, 19.398], [10.358, 7.624, 18.196], [9.05, 0.662, 19.912], [1.444, 9.432, 23.095], [0.987, 9.564, 17.842], [7.954, 9.434, 21.515], [2.442, 2.386, 19.367], [0.29, 4.183, 23.529], [9.365, 0.683, 21.997], [6.694, 9.436, 23.097], [3.843, 0.626, 19.795], [8.785, 9.842, 17.69], [1.44, 5.931, 23.099], [6.534, 7.636, 19.559], [5.211, 0.765, 17.871], [9.885, 6.286, 14.294], [7.468, 9.878, 16.348], [6.277, 0.66, 16.068], [2.292, 7.115, 15.694], [7.252, 4.301, 15.075], [3.567, 5.926, 15.959], [4.768, 4.557, 16.037], [1.961, 4.909, 14.887], [6.53, 0.632, 19.426], [8.306, 9.303, 14.976], [8.753, 5.175, 15.141], [9.068, 5.976, 18.127], [2.178, 9.174, 15.929], [0.738, 6.087, 15.697], [6.26, 5.688, 15.896], [6.807, 2.273, 14.288], [6.373, 9.195, 17.637], [9.006, 7.734, 15.02], [6.089, 5.861, 12.305]]}, "structure_after_r2SCAN": {"cell_angstrom": [10.5, 10.5, 29.0], "elements": "O Si O O Si O O O O O O O Si Si O O Si Si O O Si O O O O O O Si Si O Si Si O Si Si Si O Si O O O Si Si O O O O O Si Si O O Si Si O O O O O O Si O O O O Si O O O O Si O O O O Hf O O Hf O O O O O O O Hf O O O O O O Hf O O O O Hf O O O Hf Hf O O Hf Hf O O O O O O O O Hf O Hf O Hf Hf O Hf O Hf O Hf O Hf Hf O Hf O O Hf O Hf Hf O O Hf O Hf O Al O O O Al O O O O Al O Ca Al Al Ca O Al O", "tags": "1110101000100111000001001001111110110001010111110001001000010100101100101222221122111122212121221122121111222111111212221222212121112121222112111111111111111111111", "positions_angstrom": [[4.297, 4.818, 10.526], [1.758, 7.949, 12.056], [10.381, 1.933, 11.072], [10.174, 3.996, 5.468], [4.767, 1.803, 11.463], [6.128, 1.006, 5.945], [5.89, 1.195, 10.551], [4.032, 7.667, 8.569], [0.287, 7.834, 7.783], [8.171, 8.088, 8.133], [4.439, 0.549, 12.496], [9.475, 1.37, 5.859], [5.433, 10.312, 6.84], [3.333, 3.778, 9.709], [9.769, 8.425, 10.107], [8.908, 10.321, 11.681], [9.619, 8.668, 8.533], [2.504, 10.096, 7.101], [2.319, 4.42, 5.846], [2.261, 8.677, 6.299], [0.765, 8.012, 6.239], [6.822, 7.118, 10.167], [1.303, 0.606, 6.728], [10.314, 9.224, 5.628], [8.21, 7.801, 12.231], [5.412, 8.695, 6.522], [7.575, 3.194, 5.769], [2.006, 5.006, 13.175], [4.379, 9.431, 12.104], [3.713, 2.311, 10.346], [6.686, 7.313, 11.765], [8.797, 1.402, 11.235], [9.946, 4.302, 10.163], [4.936, 7.294, 7.265], [4.884, 4.732, 12.042], [0.531, 3.406, 10.963], [6.409, 2.52, 8.072], [6.594, 1.3, 9.133], [6.242, 6.45, 7.712], [1.766, 3.698, 9.958], [8.523, 5.543, 8.691], [9.393, 8.822, 11.623], [10.264, 0.127, 6.512], [8.131, 1.366, 9.705], [1.104, 3.89, 12.415], [2.983, 8.831, 12.774], [7.525, 6.716, 15.219], [5.67, 8.465, 12.355], [9.132, 2.937, 6.176], [0.816, 5.0, 6.1], [6.099, 10.469, 8.322], [2.115, 7.919, 10.47], [6.217, 2.586, 6.446], [9.75, 4.507, 8.565], [1.653, 6.433, 12.506], [9.269, 3.171, 7.78], [0.504, 5.069, 7.698], [4.152, 6.164, 6.388], [0.719, 6.55, 5.535], [4.241, 9.404, 10.511], [3.755, 4.588, 6.619], [3.637, 4.965, 13.02], [2.544, 9.824, 8.693], [3.454, 4.271, 8.182], [0.325, 8.656, 12.425], [7.463, 6.754, 8.704], [5.264, 3.126, 12.323], [8.03, 2.188, 12.366], [3.888, 0.28, 6.699], [4.923, 3.544, 6.12], [3.216, 8.649, 9.54], [9.679, 10.195, 7.975], [1.005, 0.749, 19.433], [2.384, 2.509, 21.172], [10.158, 2.501, 21.366], [3.788, 7.75, 21.662], [2.416, 0.752, 23.123], [7.667, 0.752, 23.123], [10.002, 4.17, 17.794], [3.494, 9.508, 17.336], [10.152, 5.997, 21.371], [7.662, 4.251, 23.137], [1.001, 4.246, 19.223], [8.743, 4.184, 19.506], [3.527, 2.383, 17.494], [0.762, 6.008, 17.396], [9.034, 4.248, 21.662], [2.412, 4.249, 23.132], [-0.023, 0.746, 23.181], [9.858, 4.615, 15.811], [2.375, 5.995, 21.175], [3.397, 5.98, 17.513], [7.625, 5.995, 21.176], [7.332, 5.936, 19.097], [7.634, 2.511, 21.176], [10.158, 9.495, 21.363], [6.053, 5.876, 17.436], [3.558, 7.784, 19.421], [1.125, 2.5, 22.754], [7.664, 7.748, 23.127], [1.048, 7.752, 19.256], [5.223, 7.755, 23.192], [4.793, 7.702, 17.694], [10.045, 0.811, 18.027], [0.734, 2.404, 17.516], [8.739, 2.445, 17.585], [3.788, 4.252, 21.661], [6.376, 2.503, 22.759], [4.904, 9.5, 21.37], [6.015, 2.599, 17.49], [6.202, 4.244, 19.333], [8.795, 7.957, 19.483], [10.127, 7.851, 15.86], [3.506, 4.229, 19.459], [4.774, 7.125, 15.623], [-0.027, 7.749, 23.187], [4.75, 4.138, 17.778], [5.228, 0.752, 23.184], [9.04, 7.746, 21.659], [5.22, 4.251, 23.19], [7.35, 9.444, 19.078], [3.793, 0.753, 21.658], [2.412, 7.748, 23.129], [6.372, 6.0, 22.762], [4.909, 2.504, 21.369], [7.354, 2.52, 19.055], [4.901, 6.003, 21.376], [2.228, 9.546, 19.045], [2.382, 9.499, 21.174], [2.097, 5.973, 19.058], [10.069, 7.706, 17.876], [8.749, 0.728, 19.571], [1.124, 9.496, 22.754], [0.716, 9.628, 17.526], [7.634, 9.499, 21.174], [2.165, 2.456, 19.027], [-0.03, 4.247, 23.188], [9.044, 0.748, 21.656], [6.374, 9.5, 22.756], [3.549, 0.694, 19.447], [8.531, 9.861, 17.376], [1.12, 5.995, 22.758], [6.222, 7.692, 19.242], [4.934, 0.821, 17.533], [9.722, 6.321, 14.012], [7.232, 9.894, 16.029], [6.057, 0.687, 15.757], [2.064, 7.186, 15.358], [7.059, 4.358, 14.817], [3.337, 5.975, 15.643], [4.565, 4.616, 15.733], [1.841, 4.918, 14.771], [6.237, 0.678, 19.078], [8.096, 9.376, 14.648], [8.55, 5.241, 14.841], [8.8, 6.041, 17.784], [1.845, 9.23, 15.588], [0.524, 6.149, 15.44], [6.042, 5.752, 15.576], [6.766, 2.28, 14.183], [6.121, 9.218, 17.294], [8.794, 7.797, 14.662], [6.06, 5.852, 12.277]]}, "run_times": ["melt and quench of 2 cells with the learned potential PET-MAD, 64 runs (163 atoms): 1,989 to 5,285 s each on 4 vCPUs (AMD EPYC, Intel Xeon).", "r²SCAN relaxation, 127 runs (163 atoms): 100 to 832 s each on 16 vCPUs (AMD EPYC, Intel Xeon).", "HSE06 single point, 4 runs (163 atoms): 403 to 799 s each on 16 vCPUs (AMD EPYC, Intel Xeon)."]}